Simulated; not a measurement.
{"material": "an amorphous solid of 34.0% Si, 66.0% Te by atoms", "nominal_atomic_percent": {"Si": 34.0, "Te": 66.0}, "how_its_cells_were_made": "A learned potential (a NEP) cooled 6 melts of about 100 atoms (starting temperature 1200 K) at 0.7 K/ps, under 0.3 GPa, and another, PET-MAD, annealed them. VASP, in r²SCAN+rVV10 without spin, then relaxed each glass's atoms and volume at 0 K. The melts were cooled under a load, which was chosen to bring six trial glasses near their measured densities. So fast a quench leaves more disorder than a real glass has, and the composition may really crystallise or unmix.", "cell": "Number 3 of 6. One cell's values scatter about the glass's.", "atoms_in_the_cell": {"Si": 34, "Te": 66}, "structure": {"method": "A learned potential's quench, last relaxed in r²SCAN+rVV10 by our DFT code.", "cubic_cell_side_angstrom": 15.283, "positions_angstrom": {"Si": [[4.33, 12.96, 14.6], [7.08, 8.39, 8.6], [13.39, 5.6, 9.6], [10.88, 1.96, 3.7], [14.07, 12.38, 10.08], [15.13, 14.34, 7.15], [5.23, 14.9, 11.88], [4.49, 0.06, 15.15], [0.2, 11.29, 13.12], [2.3, 12.24, 0.21], [5.04, 6.66, 15.05], [13.96, 7.33, 3.61], [9.21, 2.75, 13.0], [12.22, 3.9, 12.83], [11.59, 9.37, 2.11], [8.5, 7.93, 0.93], [9.6, 0.28, 2.61], [15.08, 6.1, 6.75], [9.4, 10.95, 9.64], [7.09, 2.75, 4.09], [4.66, 3.87, 5.99], [3.18, 5.82, 8.89], [8.51, 0.87, 14.21], [4.95, 5.75, 7.36], [1.3, 4.79, 7.92], [12.0, 0.64, 5.31], [4.91, 9.01, 7.95], [3.81, 14.4, 3.16], [12.35, 11.13, 11.04], [1.44, 13.25, 5.84], [5.38, 9.89, 1.92], [3.19, 5.91, 12.63], [2.66, 12.45, 2.56], [7.33, 0.91, 2.62]], "Te": [[4.6, 7.7, 5.82], [0.94, 7.23, 4.78], [3.53, 4.68, 14.81], [6.53, 1.76, 0.35], [2.95, 0.97, 1.67], [14.09, 8.93, 1.68], [4.97, 7.71, 12.77], [15.01, 5.76, 14.67], [9.64, 13.55, 4.07], [8.56, 14.81, 7.8], [3.68, 4.24, 10.8], [12.68, 2.79, 1.94], [12.19, 6.17, 11.74], [11.44, 9.49, 9.3], [8.73, 8.92, 6.82], [7.89, 1.67, 9.93], [5.42, 0.51, 9.55], [11.18, 0.35, 7.65], [14.53, 7.66, 8.64], [11.5, 10.31, 4.43], [6.32, 2.01, 6.36], [14.52, 4.85, 3.08], [7.55, 9.12, 2.94], [11.39, 5.11, 8.21], [11.15, 1.99, 11.53], [7.09, 5.86, 8.7], [8.59, 11.8, 7.39], [12.11, 7.71, 5.32], [15.08, 3.72, 9.67], [14.47, 3.22, 13.77], [13.23, 10.12, 13.18], [0.85, 6.95, 12.46], [0.94, 11.25, 10.7], [10.41, 11.07, 0.66], [9.35, 3.96, 4.07], [14.19, 14.82, 10.78], [7.25, 3.77, 11.92], [13.61, 12.34, 7.59], [6.13, 11.31, 15.24], [10.34, 12.64, 11.3], [3.71, 1.21, 13.08], [14.23, 1.3, 6.36], [10.61, 7.05, 1.93], [3.84, 7.93, 1.57], [3.44, 14.75, 5.62], [13.01, 4.7, 5.96], [10.42, 15.16, 0.24], [4.67, 11.5, 7.72], [1.15, 15.06, 9.22], [2.32, 2.97, 6.46], [7.43, 14.24, 12.96], [6.31, 13.94, 3.02], [5.32, 4.49, 3.6], [4.14, 10.86, 3.87], [0.36, 13.48, 14.45], [12.47, 14.26, 3.43], [1.87, 9.94, 14.49], [10.44, 4.32, 14.57], [14.6, 0.85, 2.35], [3.09, 8.25, 9.58], [7.56, 9.6, 10.77], [7.31, 5.77, 0.38], [1.93, 11.15, 7.17], [9.26, 9.29, 14.19], [0.41, 12.62, 3.62], [4.21, 12.62, 12.08]]}}, "density": {"method": "The volume that VASP's r²SCAN+rVV10 gave after the learned potential's quench.", "known_error": "It was about 4% under the measured density in 32 chalcogenide glasses and films.", "g_per_cm3": 4.36}, "thermal_conductivity": {"method": "Calculated by the harmonic theory of Allen and Feldman, in r²SCAN+rVV10 without spin, by our plane-wave PAW DFT code. That relaxed the cell's atoms again at its volume, to 0.003 eV/Å, and found its force constants by perturbation theory, at 300 eV and Γ. They were interpolated to 4×4×4 wavevectors, with the long-ranged forces of the Born charges. A mode's diffusivity sums its couplings to the others by the heat flux, and we gave that sum's delta function a Gaussian's standard deviation of 0.34 meV, which is four spacings of the lower half of the modes. The modes have Bose–Einstein statistics, and the structure is frozen at every temperature. Anharmonicity, the long free paths of sound waves, any electrons' heat and a film's interfaces are left out.", "known_error": "It usually reads low, and it failed its check on changes. For about 35 chalcogenide glasses and films at room temperature, it gave a median of about 0.75 of the measured value, and 0.6 to 1.15 for eight in ten. Most bulk selenides read about 0.7, as did Ge₂Sb₂Te₅, the best-measured film, while one laboratory's films and two Te-rich glasses mostly read high. It followed the changes among bulk Ge–Ga–Se glasses, but among like tellurides it did worse than assuming none. Other temperatures are unchecked, and many such glasses soften or crystallise below 600 K.", "at_300_k_w_per_m_k": 0.114, "along_x_y_and_z_at_300_k_w_per_m_k": [0.137, 0.0907, 0.115], "by_temperature_w_per_m_k": {"100 K": 0.102, "150 K": 0.108, "200 K": 0.111, "250 K": 0.113, "300 K": 0.114, "400 K": 0.116, "500 K": 0.116, "600 K": 0.117}}, "dielectric_response": {"method": "Perturbation theory in r²SCAN+rVV10 by our DFT code, on one shifted k-point, with the ions' part from the harmonic modes at Γ. One soft mode can dominate that part in a cell.", "known_error": "These weren't checked against measurements, and defect levels in a quenched cell's gap can inflate them. In 99 chalcogenide cells the electronic constant was a median 6% above that of a method in VASP, and the static one 9%. In this cell, the program warned that the k-points may be too few for this response.", "electronic_dielectric_constant": 8.97, "static_dielectric_constant": 12.7, "mean_born_charges_e": {"Si": 1.52, "Te": -0.78}}, "run_times": ["r²SCAN+rVV10 relaxation, perturbation theory with a field and Allen–Feldman sums in our DFT code (100 atoms): 2,357 s on 16 vCPUs (AMD EPYC)."]}